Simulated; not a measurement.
{"formula": "La3AsTe2", "space_group": "C2/m", "property": "relaxed structure and formation energy", "method": {"name": "r²SCAN+rVV10", "program": "dft"}, "notes": ["A learned potential took the relaxation's first steps, and DFT finished it. No distortion of lower symmetry was looked for, except any that an order of spins or orbitals brings, so the crystal may be unstable against one.", "The values with spin–orbit coupling rest on a further run, with no atom moved. All the others leave it out.", "The hull is built from a list of measured and predicted phases of these elements, in the same method. Most of those were relaxed by a learned potential and then loosely by DFT, which in a few left the potential's cell as it was.", "The states at the Fermi level are averaged over about 0.1 eV.", "A label such as La1 counts that element's sites, in the structure's order.", "The formation energy is relative to double hcp La, grey As and trigonal Te.", "Our list of phases has no other structure of this formula, so none was compared."], "structure": {"cell": {"a": 7.765, "b": 13.416, "c": 7.871, "beta": 109.08}, "sites": [["La", "4i", 0.2741, 0, 0.774], ["La", "8j", 0.2488, 0.3255, 0.7701], ["As", "4g", 0, 0.3325, 0], ["Te", "2a", 0, 0, 0], ["Te", "2d", 0, 0.5, 0.5], ["Te", "4h", 0, 0.1611, 0.5]], "relaxed_in": "r²SCAN+rVV10", "before_relaxation": {"source": "a calculated one from the Alexandria database", "space_group": "C2/m", "cell": {"a": 7.785, "b": 13.467, "c": 7.886, "beta": 109.19}, "sites": [["La", "4i", 0.2738, 0, 0.7732], ["La", "8j", 0.2482, 0.3256, 0.7697], ["As", "4g", 0, 0.3323, 0], ["Te", "2a", 0, 0, 0], ["Te", "2d", 0, 0.5, 0.5], ["Te", "4h", 0, 0.1612, 0.5]]}}, "values": {"formation_energy_eV_per_atom": -1.887, "energy_above_hull_meV_per_atom": 0, "cohesive_energy_eV_per_atom": 5.35, "band_gap_eV": 0.0, "states_at_fermi_level_per_eV_per_atom": 0.48, "unenhanced_sommerfeld_coefficient_mJ_per_K2_per_mol_of_atoms": 1.13, "density_g_per_cm3": 6.4, "volume_Å3_per_atom": 32.29, "magnetic_order": "none", "formation_energy_with_spin_orbit_eV_per_atom": -1.884, "band_gap_with_spin_orbit_eV": 0.0, "states_at_fermi_level_with_spin_orbit_per_eV_per_atom": 0.48, "dimensions_of_bonding": 3, "is_polar": false, "nearest_neighbours_Å": {"La–As": 3.04, "La–Te": 3.19}, "neighbours": {"La1": "2 As at 3.04 Å and 4 Te (2 at 3.19 and 2 at 3.29 Å) [LaAs₂Te₄ octahedron, angles 82 to 95°]", "La2": "2 As at 3.04 and 3.05 Å and 4 Te at 3.20 to 3.33 Å [LaAs₂Te₄ octahedron, angles 84 to 94°]", "As": "6 La (4 at 3.04 and 2 at 3.05 Å)", "Te1": "6 La (2 at 3.19 and 4 at 3.20 Å)", "Te2": "6 La (2 at 3.19 and 4 at 3.32 Å)", "Te3": "6 La (2 at 3.23, 2 at 3.29 and 2 at 3.33 Å)"}, "lowest_mixture_of_other_formulas": [{"formula": "La4AsTe3", "space_group": "Cmmm", "share_of_atoms": 0.667, "formation_energy_eV_per_atom": -1.873, "structure_is_from": "Alexandria"}, {"formula": "La2AsTe", "space_group": "R-3m", "share_of_atoms": 0.333, "formation_energy_eV_per_atom": -1.906, "structure_is_from": "Alexandria"}], "energy_above_that_mixture_meV_per_atom": -3}, "notes_on_the_results": {"notes": ["Through its 2 As and 4 Te, each La shares edges with 12 La, and corners with 6 La (La–As/Te–La 174 to 180°).", "The relaxed crystal is itself among the listed phases, one from Alexandria.", "No lower state came from starting with parallel spins."], "on_the_method": {"known_error": "On compounds with a large volume per atom in our tests, it missed measured formation enthalpies by 0.06 eV per atom and volumes by 1.7% on average. Its competing phases and elements may have used any of our builds. Put on one zero, their energies agreed within 0.13 meV per atom in nine of ten, but about one magnetic run in fifty ended in another state."}}, "run_times": {"relaxation_and_ground_state": ["The learned potential PET-MAD, first guess at the structure, which DFT may not use (12 atoms): 13 s on 4 vCPUs (AMD EPYC).", "r²SCAN+rVV10 single point (12 atoms, 3×3×3 k-mesh, spin-polarised): 24 s on 4 vCPUs (AMD EPYC).", "r²SCAN+rVV10 single point, 4 runs (12 atoms): from 4 s (100 k-points, light settings) to 20 s (100 k-points, spin-polarised, light settings) on 16 vCPUs (AMD EPYC), summing to 54 s.", "r²SCAN+rVV10 relaxation (12 atoms, 96 k-points, 4 steps): 17 s on 16 vCPUs (AMD EPYC).", "r²SCAN+rVV10 single point with band energies (12 atoms, 5×5×5 k-mesh, bands at 189 k-points): 25 s on 16 vCPUs (AMD EPYC).", "r²SCAN+rVV10 single point with density of states (12 atoms, 63 k-points, 504-point k-mesh for the density of states): 27 s on 16 vCPUs (AMD EPYC).", "r²SCAN+rVV10+SOC single point with density of states (12 atoms, 63 k-points, 504-point k-mesh for the density of states): 89 s on 16 vCPUs (AMD EPYC).", "Together these used 59 vCPU-minutes."]}}